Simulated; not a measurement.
{"material": "amorphous Ge₃₄As₂₁Se₄₅", "nominal_atomic_percent": {"As": 21.0, "Ge": 34.0, "Se": 45.0}, "how_its_cells_were_made": "A learned potential (a NEP) cooled 6 melts of about 100 atoms (starting temperature 1200 K) at 0.7 K/ps, under 0.3 GPa, and another, PET-MAD, annealed them. VASP, in r²SCAN+rVV10 without spin, then relaxed each glass's atoms and volume at 0 K. The melts were cooled under a load, which was chosen to bring six trial glasses near their measured densities. So fast a quench leaves more disorder than a real glass has, and the composition may really crystallise or unmix.", "cell": "Number 6 of 6. One cell's values scatter about the glass's.", "atoms_in_the_cell": {"As": 22, "Ge": 35, "Se": 46}, "structure": {"method": "A learned potential's quench, last relaxed in r²SCAN+rVV10 by our DFT code.", "cubic_cell_side_angstrom": 14.223, "positions_angstrom": {"As": [[3.21, 9.96, 8.09], [10.2, 1.05, 0.59], [12.69, 8.94, 11.36], [14.08, 12.74, 6.75], [1.12, 13.31, 1.47], [4.18, 8.66, 6.23], [2.14, 1.24, 0.91], [13.38, 9.75, 9.04], [3.58, 1.79, 9.72], [3.22, 3.74, 12.48], [7.29, 2.44, 10.11], [2.33, 0.32, 12.83], [4.63, 4.52, 7.15], [1.84, 3.41, 10.46], [0.42, 0.15, 5.03], [10.2, 10.57, 7.85], [12.45, 12.26, 13.1], [4.31, 1.56, 12.08], [11.02, 10.83, 11.56], [9.37, 14.02, 7.43], [11.83, 11.73, 9.36], [2.23, 3.84, 7.1]], "Ge": [[3.43, 12.03, 11.91], [11.92, 5.07, 8.78], [8.27, 2.27, 1.47], [13.6, 13.77, 10.36], [1.9, 5.86, 1.0], [6.07, 8.77, 12.97], [0.62, 1.49, 11.44], [7.88, 1.81, 7.88], [9.27, 1.92, 12.59], [7.4, 13.66, 5.95], [2.07, 11.55, 6.58], [8.27, 7.8, 7.78], [5.73, 13.88, 2.61], [4.54, 6.86, 7.87], [3.61, 5.76, 3.83], [5.64, 12.61, 13.23], [1.23, 5.96, 7.96], [2.16, 13.24, 3.7], [11.06, 7.91, 1.6], [7.02, 11.19, 10.24], [0.12, 6.11, 4.3], [9.44, 3.84, 10.7], [5.2, 3.64, 9.48], [8.52, 5.94, 0.01], [8.33, 7.57, 3.87], [14.16, 10.71, 12.27], [6.57, 4.57, 3.46], [10.88, 2.81, 6.99], [7.67, 14.1, 12.67], [14.19, 2.46, 0.74], [6.61, 9.3, 6.33], [11.93, 10.88, 0.91], [13.44, 13.9, 2.92], [2.94, 8.66, 13.27], [4.15, 12.3, 7.85]], "Se": [[1.02, 11.86, 10.44], [10.85, 5.96, 0.2], [12.35, 4.59, 6.47], [10.08, 6.19, 9.61], [2.77, 6.9, 9.46], [10.96, 0.75, 5.86], [12.81, 1.95, 2.62], [7.18, 6.67, 1.87], [1.62, 6.74, 13.01], [1.76, 4.12, 4.74], [5.0, 12.07, 1.34], [9.77, 9.79, 0.96], [0.32, 0.32, 8.25], [7.56, 9.77, 4.11], [6.43, 7.11, 9.25], [1.91, 7.43, 2.82], [13.82, 5.96, 9.73], [4.68, 8.37, 0.64], [11.82, 8.88, 7.38], [4.78, 13.06, 10.07], [8.96, 9.45, 9.6], [4.3, 9.2, 11.36], [8.75, 3.47, 3.4], [5.93, 1.17, 6.62], [7.85, 13.42, 3.66], [7.14, 6.18, 5.34], [10.66, 7.2, 3.85], [8.75, 3.74, 6.81], [11.34, 2.66, 9.42], [8.54, 13.11, 10.56], [0.62, 7.5, 6.28], [7.31, 10.79, 12.9], [7.91, 7.32, 12.39], [6.03, 1.51, 1.17], [3.78, 4.61, 1.61], [14.03, 4.8, 1.25], [6.45, 11.69, 7.13], [7.65, 3.75, 13.73], [1.61, 10.46, 14.01], [9.19, 13.17, 0.16], [4.05, 0.4, 4.12], [4.99, 4.99, 11.48], [13.21, 8.82, 1.3], [13.06, 2.15, 12.91], [11.77, 12.22, 2.93], [2.53, 10.99, 4.33]]}}, "density": {"method": "The volume that VASP's r²SCAN+rVV10 gave after the learned potential's quench.", "known_error": "It was about 4% under the measured density in 32 chalcogenide glasses and films.", "g_per_cm3": 4.52}, "thermal_conductivity": {"method": "Calculated by the harmonic theory of Allen and Feldman, in r²SCAN+rVV10 without spin, by our plane-wave PAW DFT code. That relaxed the cell's atoms again at its volume, to 0.003 eV/Å, and found its force constants by perturbation theory, at 300 eV and Γ. They were interpolated to 4×4×4 wavevectors, with the long-ranged forces of the Born charges. A mode's diffusivity sums its couplings to the others by the heat flux, and we gave that sum's delta function a Gaussian's standard deviation of 0.42 meV, which is four spacings of the lower half of the modes. The modes have Bose–Einstein statistics, and the structure is frozen at every temperature. Anharmonicity, the long free paths of sound waves, any electrons' heat and a film's interfaces are left out.", "known_error": "It usually reads low, and it failed its check on changes. For about 35 chalcogenide glasses and films at room temperature, it gave a median of about 0.75 of the measured value, and 0.6 to 1.15 for eight in ten. Most bulk selenides read about 0.7, as did Ge₂Sb₂Te₅, the best-measured film, while one laboratory's films and two Te-rich glasses mostly read high. It followed the changes among bulk Ge–Ga–Se glasses, but among like tellurides it did worse than assuming none. Other temperatures are unchecked, and many such glasses soften or crystallise below 600 K.", "at_300_k_w_per_m_k": 0.166, "along_x_y_and_z_at_300_k_w_per_m_k": [0.158, 0.171, 0.169], "by_temperature_w_per_m_k": {"100 K": 0.148, "150 K": 0.158, "200 K": 0.163, "250 K": 0.165, "300 K": 0.166, "400 K": 0.167, "500 K": 0.168, "600 K": 0.168}}, "dielectric_response": {"method": "Perturbation theory in r²SCAN+rVV10 by our DFT code, on one shifted k-point, with the ions' part from the harmonic modes at Γ. One soft mode can dominate that part in a cell.", "known_error": "These weren't checked against measurements, and defect levels in a quenched cell's gap can inflate them. In 99 chalcogenide cells the electronic constant was a median 6% above that of a method in VASP, and the static one 9%. In this cell, the program warned that the k-points may be too few for this response.", "electronic_dielectric_constant": 9.89, "static_dielectric_constant": 14.5, "mean_born_charges_e": {"As": 0.03, "Ge": 2.12, "Se": -1.62}}, "run_times": ["r²SCAN+rVV10 relaxation, perturbation theory with a field and Allen–Feldman sums in our DFT code (103 atoms): 1,200 s on 16 vCPUs (AMD EPYC)."]}